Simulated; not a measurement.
{"formula": "Zr4TaC4", "space_group": "I4/m", "property": "magnetic moments under pressure", "method": {"name": "r²SCAN, from cells of slightly less and more volume with the shape and atoms relaxed, at 0 K", "program": "dft", "known_error": "In our tests of r²SCAN on three strongly magnetic metals, the net moment's fall with pressure was within 12% of the measured one in two of them, but three times too small in YFe₂, and in 29 crystals whose d ln m/d ln V was 1 or more, another meta-GGA found no magnetic order in half, and typically differed by a factor of two in the rest."}, "notes": ["The values leave out spin–orbit coupling."], "caution": "The crystal's structure or ground state is in some doubt; see the notes after the results.", "structure": {"cell": {"a": 7.302, "c": 4.737}, "sites": [["Zr", "8h", 0.192, 0.3921, 0], ["Ta", "2a", 0, 0, 0], ["C", "8h", 0.0935, 0.7095, 0]], "relaxed_in": "r²SCAN", "starting_structure": "a calculated one from the Alexandria database"}, "values": {"log_moment_slope_with_log_volume": null, "hydrostatic_bulk_modulus_GPa": 202}, "ground_state": {"method": "r²SCAN", "program": "dft", "energy_above_hull_meV_per_atom": 73, "magnetic_order": "ferromagnetic", "kind_of_order_is_decided_in_this_method": false}, "notes_on_the_results": {"notes": ["With 2% less and more volume (steps of 0.02 in ln V), and the shape and atoms relaxed, in the same magnetic order, the pressure changes by +4.21 and −3.86 GPa, which is a bulk modulus of 202 GPa. Each 1% of volume changes a by 0.33% and c by 0.34%.", "The moments are too weak for a slope, at 0.042 μB per atom. From the squeezed cell to the stretched one, the integral of the spin density's size is 0.042, 0.042 and 0.043 μB per atom.", "The remaining notes are on the crystal's structure and ground state.", "The magnetic order is undecided, since a rougher run with opposed spins, which are slight within the atomic spheres, ended near or below parallel spins and wasn't followed up. DFT often gives a metal weak moments that the real one lacks, so this one's may not be real."]}, "run_times": {"this_property": ["r²SCAN relaxation in a fixed cell, 7 runs (9 atoms, 768 k-points, spin-polarised): from 22 s to 37 s (both of those: 3 steps) on 16 vCPUs (AMD EPYC), summing to 3.4 min."]}}